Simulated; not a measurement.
{"formula": "WO2", "space_group": "P4_2/mnm", "property": "magnetic moments under pressure", "method": {"name": "r²SCAN+U (U = 3 eV on W), from cells of slightly less and more volume with the shape and atoms relaxed, at 0 K", "program": "dft", "known_error": "In our tests of r²SCAN on three strongly magnetic metals, the net moment's fall with pressure was within 12% of the measured one in two of them, but three times too small in YFe₂, and in 29 crystals whose d ln m/d ln V was 1 or more, another meta-GGA found no magnetic order in half, and typically differed by a factor of two in the rest."}, "notes": ["The values leave out spin–orbit coupling.", "The remaining notes are on the crystal's structure and ground state.", "The magnetic orders were compared without spin–orbit coupling, which is strong on W, and can change which is lowest.", "r²SCAN+U can choose the wrong magnetic order, or give one to a crystal that really has none."], "caution": "The crystal's structure or ground state is in some doubt; see the notes after the results.", "values": {"log_moment_slope_with_log_volume": 0.0, "hydrostatic_bulk_modulus_GPa": 255}, "structure": {"cell": {"a": 4.649, "c": 3.243}, "sites": [["W", "2a", 0, 0, 0], ["O", "4f", 0.3038, 0.3038, 0]], "relaxed_in": "r²SCAN+U (U = 3 eV on W)", "starting_structure": "a calculated one from the Materials Project"}, "ground_state": {"method": "r²SCAN+U", "program": "dft", "energy_above_hull_meV_per_atom": 0, "magnetic_order": "ferromagnetic"}, "notes_on_the_results": {"notes": ["With 2% less and more volume (steps of 0.02 in ln V), and the shape and atoms relaxed, in the same magnetic order, the pressure changes by +5.29 and −4.90 GPa, which is a bulk modulus of 255 GPa. Each 1% of volume changes a by 0.41% and c by 0.18%.", "The integral of the spin density's size, which is 0.71 μB per atom, changes by +0.12% when squeezed and by +0.13% when stretched, so d ln m/d ln V is 0.00. The net moment doesn't change.", "The remaining notes are on the crystal's structure and ground state.", "Two compounds that might be among its lowest competing phases, W₈O₂₁ (from the Materials Project, space group Pbam, with 116 atoms in its primitive cell) and W₂₅O₇₃ (from the Materials Project, space group P2/c, with 196 atoms in its primitive cell), went uncalculated, so the energy above the hull may be too low.", "The lowest calculated mixture of competing phases rests on the fitted energy of W, with which that metal's compounds are usually off by 0.1 eV for each of its atoms, and seldom by over 0.3. Alloys and other metal-rich compounds of W are left out in r²SCAN+U, and one of them might lower the mixture.", "The crystal comes out as a metal with its U, which suits insulators: a U favours moments, and an order of charges or orbitals that would open a gap can be missed.", "A U works against bonds between atoms of Mo or W, and favours moments in their place: in our tests with r²SCAN, it removed the pairs of MoO₂'s measured structure, and took the real La₂Mo₂O₇ from 9 to 67 meV per atom above the hull. Here such atoms have moments and lie near enough to bond, so those moments, the structure and any gap may be false, and the crystal may seem more stable than it is."]}, "run_times": {"this_property": ["r²SCAN+U relaxation in a fixed cell, 5 runs (6 atoms, 1,296 k-points, spin-polarised): from 13 s (2 steps) to 31 s (3 steps) on 16 vCPUs (AMD EPYC), summing to 1.7 min."]}}